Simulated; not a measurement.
{"formula": "Cd4Be3Si3O12Se", "space_group": "P-43n", "property": "elastic stiffness", "method": {"name": "r²SCAN, from the stresses under strains of about 1% with the atoms relaxed, at 0 K", "program": "dft", "known_error": "In our tests of r²SCAN on semiconductors and insulators without moments, the bulk modulus was typically 6% from the measured one (167 crystals), and the shear modulus 4%, mostly too high (57)."}, "notes": ["The constants are the independent ones, in Voigt's notation.", "The first three moduli are a polycrystal's, as Hill's means of Reuss's and Voigt's bounds, and they give the sound speeds and the Debye temperature. The hydrostatic bulk modulus is a single crystal's, in the limit of zero pressure. The minimum conductivity is Cahill's estimate of what vibrations alone would carry in the same solid fully disordered, at high temperature, and isn't the crystal's.", "An elastically stable crystal can still have unstable vibrations.", "The remaining notes are on the crystal's structure and ground state.", "The gap in r²SCAN is typically 20 to 30% too narrow, by our tests."], "values": {"bulk_modulus_GPa": 122, "shear_modulus_GPa": 43.9, "young_modulus_GPa": 118, "poisson_ratio": 0.34, "elastically_stable": true, "elastic_constants_GPa": {"C11": 171, "C12": 98.2, "C44": 49.9}, "density_g_per_cm3": 4.47, "hydrostatic_bulk_modulus_GPa": 122, "bulk_modulus_bounds_GPa": [122, 122], "shear_modulus_bounds_GPa": [43.4, 44.5], "universal_anisotropy_index": 0.12, "bulk_over_shear_modulus": 2.79, "young_moduli_along_x_y_z_GPa": [99.1, 99.1, 99.1], "linear_compressibilities_along_x_y_z_per_TPa": [2.72, 2.72, 2.72], "longitudinal_sound_speed_km_per_s": 6.36, "transverse_sound_speed_km_per_s": 3.13, "mean_sound_speed_km_per_s": 3.52, "debye_temperature_K": 441, "minimum_lattice_thermal_conductivity_W_per_m_K": 1.2}, "structure": {"cell": {"a": 8.516}, "sites": [["Cd", "8e", 0.1767, 0.1767, 0.1767], ["Be", "6c", 0.25, 0.5, 0], ["Si", "6d", 0.25, 0, 0.5], ["O", "24i", 0.0679, 0.3552, 0.645], ["Se", "2a", 0, 0, 0]], "relaxed_in": "r²SCAN", "starting_structure": "a calculated one from the Materials Project"}, "ground_state": {"method": "r²SCAN", "program": "dft", "energy_above_hull_meV_per_atom": 0, "magnetic_order": "none"}, "run_times": {"this_property": ["r²SCAN relaxation in a fixed cell for the elastic constants, 3 runs (46 atoms, 32 k-points): from 10 s (1 step) to 43 s (5 steps) on 16 vCPUs (AMD EPYC), summing to 94 s."]}}